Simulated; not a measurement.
{"formula": "SrCoZr2N4", "space_group": "Cmcm", "property": "band gap", "method": {"name": "HSE06, without phonons or spin–orbit coupling", "program": "dft", "known_error": "In our tests on 44 magnetic insulators of 3d metals, HSE06 missed the measured gap, mostly an edge of absorption, by 0.7 eV on average, and was usually too wide."}, "notes": ["Whether the gap is direct is judged in the zone of the magnetic cell, which is twice as large as the crystal's primitive cell and folds its bands.", "HSE06 can open a false gap in a magnetic chalcogenide, pnictide or intermetallic compound of V, Cr, Fe, Co or Ni that is really a metal, or make a real gap far too wide: in one of our tests three times the measured one.", "The remaining notes are on the crystal's structure and ground state.", "r²SCAN can choose the wrong magnetic order, or give one to a crystal that really has none."], "caution": "The crystal's structure or ground state is in some doubt; see the notes after the results.", "structure": {"cell": {"a": 3.299, "b": 11.179, "c": 11.262}, "sites": [["Sr", "4c", 0, 0.1014, 0.25], ["Co", "4c", 0, 0.8356, 0.25], ["Zr", "8f", 0, 0.3657, 0.0507], ["N", "4a", 0, 0, 0], ["N", "4c", 0, 0.4257, 0.25], ["N", "8f", 0, 0.2594, 0.607]], "relaxed_in": "r²SCAN", "starting_structure": "a calculated one from the Alexandria database"}, "values": {"band_gap_eV": 0.97, "gap_type": "indirect", "least_direct_gap_eV": 1.23}, "ground_state": {"method": "r²SCAN", "program": "dft", "energy_above_hull_meV_per_atom": 0, "band_gap_eV": 0.45, "magnetic_order": "antiferromagnetic"}, "notes_on_the_results": {"notes": ["The remaining notes are on the crystal's structure and ground state.", "In its magnetic order, a distortion strains the crystal by up to 0.3% and shifts atoms by up to 0.03 Å, which is averaged out in the structure that is given."]}, "run_times": {"this_property": ["HSE06 single point with band energies, 2 runs (32 atoms, 18 k-points, bands at 11 k-points, spin-polarised): 1.8 min each on 16 vCPUs (AMD EPYC).", "PBEsol+U single point, 2 runs (32 atoms, 8 k-points, spin-polarised): 15 to 17 s each on 4 vCPUs (AMD EPYC).", "PBEsol+U search for the lowest filling of the orbitals (32 atoms, 8 k-points, spin-polarised, light settings): 58 s on 4 vCPUs (AMD EPYC).", "Together these used 62 vCPU-minutes."]}}